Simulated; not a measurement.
{"formula": "CuP15", "space_group": "P-1", "property": "surface energy and band edges", "of": {"face": "(0 0 1)", "termination": "P, with 2 P at 0.29 Å beneath it as cut"}, "method": {"name": "r²SCAN+rVV10 on a slab, with HSE06 for the band edges that are marked so", "program": "dft", "known_error": "In our tests on ten faces, ionisation energies were on average 0.4 eV off in HSE06 and 0.8 in r²SCAN, and up to 1.1 and 1.7 too low (MgO), and seven faces' affinities 0.3 and 0.4 eV off on average, and up to 0.9 and 1.2; the surface energy is untested."}, "notes": ["Layers, chains or molecules can stay where the learned potential left them, with forces under the limit, so the outer atoms' moves are unsure.", "The cut breaks no bond between nearest neighbours.", "The slab is bare and stoichiometric. A learned potential (PET-OMat) chose its cut and starting positions, from which r²SCAN+rVV10 relaxed it, with its middle held. A reconstruction may have been missed.", "The remaining notes are on the crystal's structure and ground state.", "The gap in r²SCAN+rVV10 is typically 20 to 30% too narrow, by our tests."], "caution": "Some of these results are doubtful; see the notes after them.", "structure": {"cell": {"a": 6.981, "b": 8.866, "c": 10.96, "alpha": 101.86, "beta": 97.26, "gamma": 105.4}, "sites": [["Cu", "2i", 0.129, 0.2741, 0.4928], ["P", "2i", 0.0593, 0.4493, 0.2167], ["P", "2i", 0.0404, 0.8353, 0.3623], ["P", "2i", 0.1047, 0.658, 0.6455], ["P", "2i", 0.111, 0.2277, 0.841], ["P", "2i", 0.161, 0.837, 0.0756], ["P", "2i", 0.1881, 0.0902, 0.1617], ["P", "2i", 0.1862, 0.4904, 0.8987], ["P", "2i", 0.2466, 0.6822, 0.3429], ["P", "2i", 0.2557, 0.0893, 0.3668], ["P", "2i", 0.2947, 0.8848, 0.7806], ["P", "2i", 0.3278, 0.5299, 0.6034], ["P", "2i", 0.4063, 0.7825, 0.205], ["P", "2i", 0.4457, 0.5481, 0.8], ["P", "2i", 0.4755, 0.1925, 0.1055], ["P", "2i", 0.4592, 0.9913, 0.6473]], "relaxed_in": "r²SCAN+rVV10", "starting_structure": "a guess, made by putting other elements into another crystal's structure, and relaxing or resizing it with learned potentials", "slab": {"atoms": 64, "thickness_A": 21.1, "surface_cell": {"a": 6.98, "b": 8.87, "gamma": 105.4}}}, "values": {"surface_energy_J_per_m2": 0.21, "cleavage_energy_meV_per_A2": 26.3, "ionisation_energy_eV": 5.35, "electron_affinity_eV": 4.05, "ionisation_energy_hse06_eV": 5.6, "electron_affinity_hse06_eV": 3.81, "gap_at_face_eV": 1.29, "tensile_surface_stress_averaged_over_directions_N_per_m": 0.1, "outer_atoms_move_out_from_slab_middle_A": {"P": 0.04}}, "ground_state": {"method": "r²SCAN+rVV10", "program": "dft", "energy_above_hull_meV_per_atom": 30, "magnetic_order": "none"}, "notes_on_the_results": {"notes": ["The surface stress isn't converged with thickness: a thinner slab gives -0.1 N/m."]}, "run_times": {"this_property": ["The learned potential PET-OMat, first guess at the structure, which DFT may not use (32 atoms): 13 s on 4 vCPUs (AMD EPYC).", "The learned potential PET-OMat, screening and relaxations of candidate slabs, 3 runs (at most 128 atoms): from 82 s (1 face) to 11 min (14 faces) on 16 vCPUs, summing to 15 min.", "r²SCAN+rVV10 relaxation in a fixed cell, 9 runs (cell with vacuum): from 29 s (32 atoms, 6 k-points, 8 steps) to 1.7 min (96 atoms, 4 k-points, 9 steps) on 16 vCPUs (Intel Xeon), summing to 9.4 min.", "r²SCAN+rVV10 single point, 16 runs: from 9 s (32 atoms, 3×3×3 k-mesh) to 97 s (128 atoms, 6 k-points, cell with vacuum) on 16 vCPUs (Intel Xeon), summing to 8.7 min.", "r²SCAN+rVV10 single point with band energies, 6 runs: from 8 s (32 atoms, 18 k-points, bands at 1 k-point) to 3.1 min (128 atoms, 6 k-points, bands at 14 k-points, cell with vacuum) on 16 vCPUs (Intel Xeon), summing to 8.5 min.", "HSE06 single point with band energies (32 atoms, 16 k-points, bands at 8 k-points): 53 s on 32 vCPUs (AMD EPYC).", "HSE06 single point, 4 runs (cell with vacuum): from 38 s (32 atoms, 4 k-points) to 3.1 min (64 atoms, 4 k-points) on 16 vCPUs (Intel Xeon), summing to 7.9 min.", "Together these used 14 vCPU-hours.", "These runs were for 5 cuts of its faces together."]}}